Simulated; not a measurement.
{"formula": "Sr5ZnGa4", "space_group": "P4/mmm", "property": "orbital make-up of the electronic states", "method": {"name": "r²SCAN, with Löwdin's projections of the states", "program": "our DFT code", "known_error": "In our tests on 61 crystals, our DFT code and VASP agreed within 0.05 eV on a centre and 1 point on a share nine times in ten, but another choice of orbitals often changes a share by 10 to 60% of itself, and typically moves a centre by 0.1 eV, or by 0.3 for an early metal's d and 0.7 for a metal's p."}, "notes": ["Our DFT code projects the states on free atoms' orbitals, made orthogonal by Löwdin's method, and our own script averages over energy, so counts and shares are approximate.", "A shell's centre is the mean energy of the middle 80% of its filled states, over all its element's atoms, and its marks are the means around their 10% and 90% points. Its count includes its share of the bonds, so a formally empty shell has one too.", "In our tests against measurement (in arXiv:1505.05245 and arXiv:2007.11150), r²SCAN put the d states of Zn and Cd 1.6 to 3.2 eV too high.", "Energies are from the Fermi level, and states are counted down to −17 eV. A shell may have gaps between its marks, so its centre is a mean and needn't be a level. Weight in a distant band can pull a mark far out, and the centre too.", "Densities of states are of both spins, and are converged to about 5%, except beside narrow peaks and in dips. Those at the Fermi level are averaged over about 0.1 eV, so beside a steep edge they take in its tail.", "The rest of the states lies in shells that aren't named, such as most elements' outer s, or in no orbital, as between the atoms. Most metals' empty p shells aren't projected on, so their neighbours' counts and shares take in part of that weight.", "The empty d shell of Sr is projected on for the shares, and not for the counts.", "The d shell of Sr is wide enough to take in part of the neighbours' states, so its weight at the Fermi level can be too high."], "structure": {"cell": {"a": 3.884, "c": 19.39}, "sites": [["Sr", "1a", 0, 0, 0], ["Sr", "2g", 0, 0, 0.1997], ["Sr", "2g", 0, 0, 0.3986], ["Zn", "1d", 0.5, 0.5, 0.5], ["Ga", "2h", 0.5, 0.5, 0.101], ["Ga", "2h", 0.5, 0.5, 0.2986]], "relaxed_in": "r²SCAN", "starting_structure": "a calculated one from the Alexandria database"}, "values": {"filled_shells": {"Zn 3d": {"electrons_per_atom": 10.0, "centre_eV": -7.18, "lower_mark_eV": -7.2, "upper_mark_eV": -7.1}, "Ga 4s": {"electrons_per_atom": 1.7, "centre_eV": -5.71, "lower_mark_eV": -6.6, "upper_mark_eV": -3.6}, "Ga 4p": {"electrons_per_atom": 2.7, "centre_eV": -1.13, "lower_mark_eV": -3.0, "upper_mark_eV": -0.3}}, "states_at_the_fermi_level_per_eV_per_atom": 0.55, "mean_states_per_eV_per_atom_in_ranges_from_the_fermi_level": {"−1.5 to 0 eV": 0.73, "−0.3 to 0 eV": 0.58, "0 to 0.3 eV": 0.54, "0 to 1.5 eV": 0.51}, "shares_at_the_fermi_level_percent": {"Ga 4p": 47, "Sr 4d": 40, "Ga 4s": 3, "the rest": 10}, "states_at_the_fermi_level_per_eV_per_atom_of_its_element": {"Sr 4d": 0.44, "Zn 3d": 0.004, "Ga 4s": 0.039, "Ga 4p": 0.64}}, "ground_state": {"method": "r²SCAN", "program": "our DFT code", "energy_above_hull_meV_per_atom": 102, "magnetic_order": "none"}, "notes_on_the_results": {"notes": ["Within 1.5 eV of the Fermi level the density of states, per eV and atom and averaged over about 0.1 eV, is highest (0.94) at −1.30 eV. Within 1.5 eV of the Fermi level it is lowest (0.49) at +0.60 eV."]}, "run_times": {"this_property": ["Our DFT code, r²SCAN single point with density of states, 2 runs (10 atoms, 243 k-points, 1,156-point k-mesh for the density of states): 21 to 24 s each on 16 vCPUs (AMD EPYC).", "Of these, the runs added for the analysis of the shells (methods run: r²SCAN) used 6.4 vCPU-minutes.", "Of these, the runs added for the analysis of the Fermi level (methods run: r²SCAN) used 5.6 vCPU-minutes.", "A calculation may also rest on runs that weren't added for it."]}}